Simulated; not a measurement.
{"formula": "YAg2ScS4", "space_group": "P2/m", "property": "relaxed structure and formation energy", "method": {"name": "r²SCAN", "program": "dft", "known_error": "On compounds other than oxides and halides in our tests, it missed measured formation enthalpies by 0.06 eV per atom and volumes by 1.6% on average. Its competing phases and elements may have used any of our builds. Put on one zero, their energies agreed within 0.13 meV per atom in nine of ten, but about one magnetic run in fifty ended in another state."}, "notes": ["A learned potential took the relaxation's first steps, and DFT finished it. No distortion of lower symmetry was looked for, except any that an order of spins or orbitals brings, so the crystal may be unstable against one.", "The hull is built from a list of measured and predicted phases of these elements, in the same method. Most of those were relaxed by a learned potential and then loosely by DFT, which in a few left the potential's cell as it was.", "In our tests the cohesive energies of 22 transition metals missed by 0.4 eV per atom on average, and a compound carries its elements' errors in proportion.", "A label such as Ag1 counts that element's sites, in the structure's order.", "Our list of phases has no other structure of this formula, so none was compared.", "r²SCAN puts Cu's and Ag's filled d levels too high, so such a compound's gap is typically 0.6 to 1.1 eV too narrow, and can close."], "caution": "Some of these results are doubtful; see the notes after them.", "structure": {"cell": {"a": 6.747, "b": 3.89, "c": 6.716, "beta": 111.45}, "sites": [["Ag", "1a", 0, 0, 0], ["Ag", "1e", 0.5, 0.5, 0], ["Y", "1f", 0, 0.5, 0.5], ["Sc", "1g", 0.5, 0, 0.5], ["S", "2m", 0.2641, 0, 0.7333], ["S", "2n", 0.2598, 0.5, 0.269]], "relaxed_in": "r²SCAN", "before_relaxation": {"source": "a calculated one from the Alexandria database", "space_group": "P2/m", "cell": {"a": 6.788, "b": 3.904, "c": 6.86, "beta": 113.55}, "sites": [["Ag", "1a", 0, 0, 0], ["Ag", "1e", 0.5, 0.5, 0], ["Y", "1f", 0, 0.5, 0.5], ["Sc", "1g", 0.5, 0, 0.5], ["S", "2m", 0.2741, 0, 0.7309], ["S", "2n", 0.2514, 0.5, 0.2699]]}}, "values": {"formation_energy_eV_per_atom": -1.452, "energy_above_hull_meV_per_atom": 45, "cohesive_energy_eV_per_atom": 4.66, "band_gap_eV": 1.76, "gap_is_direct": false, "least_direct_gap_eV": 1.8, "density_g_per_cm3": 4.84, "volume_Å3_per_atom": 20.51, "magnetic_order": "none", "dimensions_of_bonding": 3, "is_polar": false, "nearest_neighbours_Å": {"Sc–S": 2.61, "Y–S": 2.72, "Ag–S": 2.73}, "neighbours": {"Ag1": "6 S (4 at 2.79 and 2 at 2.95 Å) [AgS₆ octahedron]", "Ag2": "6 S (4 at 2.73 and 2 at 2.83 Å) [AgS₆ octahedron, angles 85 to 95°]", "Y": "6 S (4 at 2.72 and 2 at 2.73 Å) [YS₆ octahedron, angles 85 to 95°]", "Sc": "6 S (2 at 2.61 and 4 at 2.64 Å) [ScS₆ octahedron, angles 85 to 95°]", "S1": "1 Sc at 2.61 Å, 2 Y at 2.72 Å and 3 Ag (2 at 2.73 and 1 at 2.95 Å)", "S2": "2 Sc at 2.64 Å, 1 Y at 2.73 Å and 3 Ag (2 at 2.79 and 1 at 2.83 Å)"}, "shortest_distances_of_other_pairs_Å": {"Ag–Y": 3.79, "Ag–Sc": 3.79, "Ag–Ag": 3.89, "Y–Y": 3.89, "Sc–Sc": 3.89, "Y–Sc": 3.89}, "lowest_mixture_of_other_formulas": [{"formula": "AgScS2", "space_group": "R3m", "share_of_atoms": 0.5, "formation_energy_eV_per_atom": -1.428, "structure_is_from": "the Materials Project"}, {"formula": "YAgS2", "space_group": "Pnma", "share_of_atoms": 0.5, "formation_energy_eV_per_atom": -1.566, "structure_is_by_analogy": true}], "energy_above_that_mixture_meV_per_atom": 45}, "notes_on_the_results": {"notes": ["In a separate calculation of its elastic constants at 0 K, a strain lowered the structure's energy, so it came out mechanically unstable. These values are for it undistorted.", "Through its 6 S, Ag1 shares edges with 6 Ag, 4 Y and 2 Sc, and corners with 6 Sc. Through its 6 S, Ag2 shares edges with 6 Ag, 2 Y and 4 Sc, and corners with 6 Y. Through its 6 S, Y shares edges with 6 Ag, 2 Y and 4 Sc, and corners with 6 Ag. Through its 6 S, Sc shares edges with 6 Ag, 4 Y and 2 Sc, and corners with 6 Ag.", "The formation energy is relative to fcc Ag, hcp Y (ferromagnetic in r²SCAN, unlike the real metal; the moments lower that metal by about 40 meV per Y atom), hcp Sc (ferromagnetic in r²SCAN, unlike the real metal; the moments lower that metal by about 40 meV per Sc atom) and orthorhombic S₈.", "No moments survive from a start with parallel spins.", "The band gap is indirect, from the zone-boundary point k = (0, 0, 0.5) to the zone-boundary point k = (0.5, 0.5, 0). The least direct gap lies at the zone-boundary point k = (0, 0, 0.5). Here k is in the reciprocal axes of the conventional cell."]}, "run_times": {"relaxation_and_ground_state": ["The learned potential PET-MAD, first guess at the structure, which DFT may not use (8 atoms): 17 s on 4 vCPUs (AMD EPYC).", "r²SCAN single point, 2 runs (8 atoms): 10 s (54 k-points, spin-polarised) and 14 s (240 k-points) on 4 vCPUs (AMD EPYC).", "r²SCAN relaxation (8 atoms, 54 k-points, 6 steps): 15 s on 4 vCPUs (AMD EPYC).", "r²SCAN single point with band energies, 2 runs (8 atoms, 54 k-points): 9 s (bands at 36 k-points) and 23 s (bands at 125 k-points) on 4 vCPUs (AMD EPYC).", "Together these used 5.9 vCPU-minutes."]}}